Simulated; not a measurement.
{"conductor": "RhAl (CsCl type)", "boundary": "Σ13 (431)[-111] symmetric tilt boundary", "disorientation_deg": 27.8, "series": ["The resistance of grain boundaries in RhAl (CsCl type): symmetric tilt about [-111]", "The resistance of the Σ13 (431)[-111] symmetric tilt boundary in cubic conductors"], "method": "Landauer transmission at zero bias between two semi-infinite perfect crystals, from plane-wave PAW DFT in our DFT code, in r²SCAN, PBEsol and LAK (the meta-GGA of Lebeda, Aschebrock and Kümmel), all on one structure. The junction's potential comes from a slab of 166 atoms, with about 15 Å or more of each crystal, k-points that span 38 Å or more, a Gaussian smearing of 0.1 eV and no search for lower electronic states. The program then solved that slab again with Fermi–Dirac occupations at 300 K, on k-points that it chose for an error of 1% in the resistance (308 inequivalent ones in r²SCAN, where the table of runs counts the first run's). Each crystal's potential comes from a bulk run of its own. The plane waves fade out smoothly around 450 eV in r²SCAN, 360 eV in PBEsol and 570 eV in LAK. The conductance per area, G, is averaged over the electrons' energies at 300 K, with the atoms at rest, and is summed over 1,292 inequivalent k-points in r²SCAN, which the program refined. With G₁ and G₂ the perfect crystals' ballistic conductances, the specific resistance is 1/G − (1/G₁ + 1/G₂)/2, a formula that takes the arriving electrons' directions to be randomised. 1 fΩ m² is 10⁻¹⁵ Ω m².", "structure_found_by": "The clean boundary is flat, ordered and at 0 K. 3,328 trials on interatomic potentials, ranked by the learned potential PET-MAD, proposed its forms, at the crystal's own composition. r²SCAN relaxed the best in a periodic bicrystal, whose boundaries are about 13 Å apart, and this is the lowest that ended soundly, or the simplest that ties with it. It was then set between two perfect crystals at r²SCAN's lattice, which were held at the offset of that bicrystal's grains, and r²SCAN relaxed the 18 Å between them again, in a slab with about 7 Å or more of each.", "tests": "On 15 ordered grain boundaries in 11 conductors, 25 Å of each crystal in the slab changed the resistance by at most 0.5%. Relaxing a region about 10 Å thicker around each of those boundaries changed its resistance by at most 2%. As a second code, SIESTA with TBtrans repeated 200 of our smaller ordered boundaries in PBEsol, on the same structures and by the same formula. Of those, 95 had a guest, and 183 were drawn at random. It gave no result on 2 more. Our DFT code's whole resistance differed from SIESTA's by a median 1.3%, and by at most 20%.", "lab_check": "We found no usable measurement of the resistance of a boundary or fault in such a compound. On elemental metals' clean boundaries this method missed its lab check, as in earlier studies, since real polycrystals resisted up to several times as much.", "results": {"r²SCAN": {"specific_resistance_fOhm_m2": 5.42, "conductance_per_fOhm_m2": 0.1284, "perfect_crystal's_ballistic_conductance_per_fOhm_m2": 0.421, "percent_of_channels_reflected": 69.5, "program's_estimate_of_the_k_sum's_error_in_the_conductance_percent": 0.8}, "PBEsol": {"specific_resistance_fOhm_m2": 5.11, "conductance_per_fOhm_m2": 0.1344, "perfect_crystal's_ballistic_conductance_per_fOhm_m2": 0.429, "percent_of_channels_reflected": 68.7, "program's_estimate_of_the_k_sum's_error_in_the_conductance_percent": 0.8}, "LAK": {"specific_resistance_fOhm_m2": 5.99, "conductance_per_fOhm_m2": 0.1185, "perfect_crystal's_ballistic_conductance_per_fOhm_m2": 0.407, "percent_of_channels_reflected": 70.9, "program's_estimate_of_the_k_sum's_error_in_the_conductance_percent": 0.8}}, "range_across_methods_as_percent_of_their_mean": 15.9, "resistivity_that_one_such_boundary_across_a_line_every_10_nm_would_add_uOhm_cm": {"r²SCAN": 54.2, "PBEsol": 51.1, "LAK": 59.9}, "copper_calculated_likewise": {"boundary": "Σ5 (210)[001] symmetric tilt boundary", "specific_resistance_fOhm_m2": {"r²SCAN": 0.142, "PBEsol": 0.14, "LAK": 0.146}, "this_boundary's_over_that": {"r²SCAN": 38, "PBEsol": 36, "LAK": 41}}, "the_boundary": {"about": "In r²SCAN, for the clean boundary in the periodic bicrystal. A bond joins unlike atoms within 3.22 Å. An atom is disturbed if its neighbours lie, as a root mean square, over a tenth of the shortest bond from their places in either grain.", "lattice_constants_A": [2.979, 2.979, 2.979], "energy_J_m2": 1.542, "excess_volume_A3_per_A2": 0.35, "repeat's_area_A2": 45.2, "the_boundary's_plane_is": "no mirror or glide plane", "disturbed_atoms_per_nm2": 39.8, "net_bonds_missing_per_nm2": 13.3, "shortest_distances_A": {"bicrystal": {"Al–Al": 2.68, "Al–Rh": 2.38, "Rh–Rh": 2.77}, "bulk": {"Al–Al": 2.98, "Al–Rh": 2.58, "Rh–Rh": 2.98}}}, "its_electrons": {"method": "r²SCAN", "percent_reflected_at_0.15_eV_below_the_Fermi_level_at_it_and_0.15_eV_above": [68, 70, 69], "least_and_most_Bader_charge_e": {"between_the_crystals": {"Al": [1.9, 2.16], "Rh": [-2.65, -1.73]}, "in_the_lower_crystal": {"Al": 2.15, "Rh": -2.15}}}, "structure": {"repeat_in_the_plane_A": [[5.159, 0.0, 0.0], [-1.7197, 8.7686, 0.0]], "lower_crystal": {"fills_the_heights_below_A": 3.451, "vectors_A": [[-5.159, 0.0, 0.0], [1.7197, -8.7686, 0.0], [1.7197, 2.3608, 0.5841]], "atoms_A": [["Rh", 0.02, 3.716, 6.079], ["Al", 0.88, 4.391, 8.416]]}, "atoms_between_A": [["Al", 4.318, 3.046, 3.741], ["Rh", 1.739, 3.046, 3.741], ["Al", 0.876, 5.407, 4.331], ["Rh", 3.451, 5.409, 4.333], ["Al", 2.589, 7.764, 4.911], ["Rh", 0.012, 7.76, 4.911], ["Al", 0.869, 1.352, 5.486], ["Rh", 3.458, 1.354, 5.473], ["Al", 2.599, 3.729, 6.088], ["Rh", 0.016, 3.731, 6.066], ["Al", -0.848, 6.09, 6.69], ["Rh", 1.723, 6.09, 6.675], ["Rh", 3.435, 8.425, 7.236], ["Al", 0.853, 8.423, 7.267], ["Rh", 1.744, 2.025, 7.754], ["Al", 4.307, 2.028, 7.805], ["Rh", 3.451, 4.426, 8.398], ["Al", 0.88, 4.434, 8.439], ["Rh", -0.033, 6.751, 9.056], ["Al", 2.553, 6.721, 9.109], ["Rh", 3.435, 0.326, 9.544], ["Al", 0.835, 0.326, 9.558], ["Rh", 0.043, 2.72, 10.001], ["Al", 2.628, 2.75, 10.056], ["Rh", 1.687, 5.015, 10.819], ["Al", -0.902, 5.025, 11.059], ["Rh", 3.385, 7.431, 11.419], ["Al", 0.786, 7.392, 11.483], ["Rh", 1.695, 1.134, 11.702], ["Al", 4.271, 1.203, 11.811], ["Al", 2.5, 3.3, 12.679], ["Rh", -0.05, 3.349, 12.7], ["Al", 2.453, 6.109, 13.506], ["Al", -0.927, 8.606, 13.557], ["Rh", 1.668, 8.531, 13.563], ["Rh", -0.141, 6.261, 13.91], ["Al", 0.832, 4.086, 14.782], ["Rh", 3.364, 4.103, 14.788], ["Al", 4.285, 1.759, 14.896], ["Rh", 1.693, 1.674, 15.138], ["Al", 0.765, 8.037, 15.768], ["Rh", 3.371, 8.083, 15.817], ["Al", -0.891, 5.776, 16.345], ["Rh", 1.673, 5.771, 16.405], ["Al", 2.533, 3.341, 16.965], ["Rh", -0.031, 3.343, 17.009], ["Al", 0.83, 1.007, 17.456], ["Rh", 3.406, 1.006, 17.518], ["Rh", -0.042, 7.424, 18.137], ["Al", 2.54, 7.427, 18.124], ["Al", 0.83, 5.055, 18.68], ["Rh", 3.41, 5.055, 18.712], ["Al", 4.266, 2.679, 19.284], ["Rh", 1.696, 2.686, 19.302], ["Al", 2.558, 0.34, 19.845], ["Rh", -0.024, 0.336, 19.865], ["Al", -0.89, 6.741, 20.45], ["Rh", 1.69, 6.74, 20.454], ["Al", 2.555, 4.377, 21.031], ["Rh", -0.025, 4.378, 21.031], ["Al", 0.837, 2.015, 21.622], ["Rh", 3.419, 2.015, 21.62]], "upper_crystal": {"fills_the_heights_above_A": 21.907, "vectors_A": [[5.159, 0.0, 0.0], [-1.7197, 8.7686, 0.0], [-1.7197, -2.3608, 0.5841]], "atoms_A": [["Rh", 3.419, 5.053, 18.694], ["Al", 2.559, 4.378, 21.03]]}}, "run_times": ["r²SCAN relaxation between two leads, in our DFT code (110 atoms): 11 s on one H200.", "r²SCAN transmission in our DFT code (166 atoms): 611 s on one H200.", "PBEsol transmission in our DFT code (166 atoms): 385 s on one H200.", "LAK transmission in our DFT code (166 atoms): 2,328 s on one H200."]}